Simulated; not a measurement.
{"formula": "Li7AmO6", "space_group": "R3", "property": "Bader charges", "method": {"name": "r²SCAN, with Bader's analysis of the density", "program": "our DFT code", "known_error": "In our tests on over 100 crystals, our DFT code's and VASP's mean charges of an element differed by 0.01 e in the median, and by about 0.3 e at most, in perchlorates, where our DFT code's match a calculation with all the electrons."}, "notes": ["A Bader charge is not an oxidation state: in a salt it's usually smaller, and in an alloy it also counts how the atoms share the space.", "Our own script averages the atoms' charges, and gives any maximum of the density on a bond between two like atoms of a non-metal or metalloid to those atoms.", "The values leave out spin–orbit coupling.", "The remaining notes are on the crystal's structure and ground state.", "Nearly all the compounds of Am from which the hull is built are copies of like elements' compounds, so a missing competing phase is likelier than usual.", "A partly filled 5f shell has several states in r²SCAN, and a calculation can end in one that is up to 0.1 eV per atom above the lowest, with another gap and another ranking of the magnetic orders. In our tests against measurement, r²SCAN bound trivalent americium too weakly, by about 0.8 eV for each Am atom, and tetravalent by 0.4. So it can make americium divalent where it really isn't.", "r²SCAN puts the filled 5f levels of americium too high and the empty ones too low, so the real gap may be much wider than r²SCAN's, as it was by 1.5 to 2 eV in our tests of three dioxides.", "r²SCAN can choose the wrong magnetic order, or give one to a crystal that really has none."], "caution": "The crystal's structure or ground state is in some doubt; see the notes after the results.", "structure": {"cell": {"a": 5.613, "c": 15.301}, "sites": [["Li", "3a", 0, 0, 0], ["Li", "9b", 0.0048, 0.3865, 0.4699], ["Li", "9b", 0.012, 0.7258, 0.5665], ["Am", "3a", 0, 0, 0.3528], ["O", "9b", 0.0424, 0.6766, 0.1052], ["O", "9b", 0.0452, 0.3422, 0.934]], "relaxed_in": "r²SCAN", "starting_structure": "a guess, made by putting other elements into another crystal's structure, with its cell estimated from like compounds, by learned potentials and a fit to DFT's volumes"}, "values": {"mean_charges_e": {"Li": 0.88, "Am": 2.35, "O": -1.42}, "mean_basin_volumes_Å3": {"Li": 3.0, "Am": 14.6, "O": 17.2}}, "ground_state": {"method": "r²SCAN", "program": "our DFT code", "energy_above_hull_meV_per_atom": 24, "magnetic_order": "ferromagnetic"}, "notes_on_the_results": {"notes": ["The remaining notes are on the crystal's structure and ground state.", "The ground state's moments on americium are the spins alone, without the orbital moments that spin–orbit coupling brings. The real moments on americium, and their order, may be quite different, or they may vanish."]}, "run_times": {"this_property": ["Our DFT code, r²SCAN single point with Bader charges (14 atoms, 400 k-points, spin-polarised): 29 s on 16 vCPUs (Intel Xeon)."]}}